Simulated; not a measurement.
{"formula": "Cu2PdF8", "space_group": "C2/m", "property": "effective masses", "method": {"name": "r²SCAN+rVV10 without spin–orbit coupling or phonons, as the bare bands' conductivity masses, averaged over each edge's carriers at 300 K", "program": "The DFT code and BoltzTraP2 26.3.1"}, "notes": ["By the lengths of its bonds it only just counts as layered, so the mass within its layers needn't be that of separate sheets.", "A carrier's mass is the harmonic mean over directions.", "The distance to the next band is the least at one k-point, among the states within 0.1 eV of the edge.", "The moments are held in their order, which a real crystal may have lost at 300 K. Another order, even of nearly the same energy, can halve or double a heavy mass.", "Values are capped at 50 mₑ. A heavier mass is only rough, and the interpolation's noise can make it far too light.", "The remaining notes are on the crystal's structure and ground state.", "Without a U, the gap in r²SCAN+rVV10 of a compound with moments on an open d shell can be several times too narrow.", "r²SCAN+rVV10 can choose the wrong magnetic order, or give one to a crystal that really has none."], "caution": "Some of these results are doubtful; see the notes after them.", "values": {"electron_mass_mₑ": 5.4, "electron_masses_by_direction_mₑ": {"at 16° from a": 3.1, "along b": 6.5, "at 16° from the normal to the ab plane": 14}, "electron_mass_within_layers_mₑ": 5.0, "electron_density_of_states_mass_mₑ": 5.9, "effective_density_of_conduction_states_at_300_K_per_cm3": 3.6e+20, "distance_to_the_next_conduction_band_of_its_spin_eV": 0.07, "hole_mass_mₑ": "over 50", "hole_masses_by_direction_mₑ": {"along b": 20, "at 10° from the normal to the bc plane": "over 50", "at 10° from c": "over 50"}, "hole_mass_within_layers_mₑ": "over 50", "hole_density_of_states_mass_mₑ": 34, "effective_density_of_valence_states_at_300_K_per_cm3": 4.9e+21, "distance_to_the_next_valence_band_of_its_spin_eV": 0.0}, "structure": {"cell": {"a": 7.89, "b": 7.025, "c": 4.837, "beta": 102.39}, "sites": [["Cu", "4i", 0.3223, 0, 0.5266], ["Pd", "2a", 0, 0, 0], ["F", "4i", 0.1909, 0, 0.8089], ["F", "4i", 0.4485, 0, 0.2451], ["F", "8j", 0.1302, 0.1748, 0.2747]], "relaxed_in": "r²SCAN+rVV10", "starting_structure": "a calculated one from the Alexandria database"}, "ground_state": {"method": "r²SCAN+rVV10", "program": "dft", "energy_above_hull_meV_per_atom": 87, "magnetic_order": "antiferromagnetic"}, "notes_on_the_results": {"notes": ["Holes: 20.1 mₑ along b, 220 at 10° from the normal to the bc plane and 390 at 10° from c, with a harmonic mean of 53. Within the layers the mass runs from 220 mₑ at 10° from the normal to the bc plane to 390 at 10° from c, with a harmonic mean of 290. Their density-of-states mass, with all bands and valleys, is 33.8 mₑ. At the edge's own wavevector, the next band of its spin lies 0.02 eV lower. Among the states within 0.1 eV of the edge, that vertical distance falls to zero.", "The gap of these bands, 1.09 eV, is well under HSE06's, 2.96, but HSE06 can overstate the gaps of such compounds, so either may be the nearer.", "The magnetic cell is twice as large as the crystal's primitive cell. That folds the bands, so the next band can be the same one, brought from another wavevector.", "The remaining notes are on the crystal's structure and ground state.", "Another structure of this formula, one built by analogy with a form of PdAu₂F₈, in space group P2_1/c, lies 56 meV per atom below the crystal."], "on_the_method": {"known_error": "We have no test on magnets or on bands as narrow as its electrons' and holes', whose masses depend strongly on the functional, and whose real carriers often hop as small polarons."}}, "run_times": {"this_property": ["r²SCAN+rVV10 single point with band energies, 5 runs (22 atoms, 162 k-points, spin-polarised): from 23 s (bands at 22 k-points) to 76 s (bands at 320 k-points) on 16 vCPUs (AMD EPYC), summing to 4.0 min.", "BoltzTraP2, band interpolation and Boltzmann transport (22 atoms, 16 bands, 333 irreducible k-points): 10 s on 4 vCPUs (AMD EPYC).", "Together these used 64 vCPU-minutes."]}}